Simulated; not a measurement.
{"formula": "CrFeCo14", "space_group": "P4/mmm", "property": "electric field gradients and quadrupole couplings", "method": {"name": "r²SCAN", "program": "dft", "known_error": "In our tests on 74 crystals, none a known magnet or with a U, 83 quadrupole couplings lay typically 10% from the measured ones, but small ones can be far off, and in four salts with nearly degenerate d orbitals Fe's Mössbauer splittings were mostly 1.6 to 3 times too large."}, "notes": ["The gradients are for atoms at rest. Vzz is the tensor's principal value of largest size. A coupling is the size of eQVzz/h, for the isotope's tabulated quadrupole moment Q (Stone, IAEA, INDC(NDS)-0833, 2021). A site's number counts its element's sites in the structure's order.", "The gradients are those of the magnetic state, whose order, uneven filling of the orbitals or slight distortion can give a site a gradient or an asymmetry that the structure's symmetry forbids. Where it makes a site's atoms differ, the largest is given. An NQR line leaves out the hyperfine field of that order, which would split it.", "The remaining notes are on the crystal's structure and ground state.", "r²SCAN puts the magnetic metals Cr, Fe and Co too low in energy beside many of their compounds, so one that has been made can seem unstable, most of all where that element is among its competing phases.", "r²SCAN can give a metal moments that are too large, or that the real one lacks, and can choose the wrong order."], "caution": "Some of these results are doubtful; see the notes after them.", "values": {"sites": {"Cr": {"Vzz_1e21_V_per_m2": -0.18, "asymmetry": 0.0, "isotope": "53Cr", "quadrupole_coupling_size_MHz": 0.651, "highest_NQR_line_MHz": 0.326}, "Fe": {"Vzz_1e21_V_per_m2": 0.09, "asymmetry": 0.0}, "Co1": {"Vzz_1e21_V_per_m2": 0.3, "asymmetry": 0.0, "Vzz_axis": "along c", "isotope": "59Co", "quadrupole_coupling_size_MHz": 3.09, "highest_NQR_line_MHz": 0.663}, "Co2": {"Vzz_1e21_V_per_m2": 0.72, "asymmetry": 0.0, "Vzz_axis": "along c", "isotope": "59Co", "quadrupole_coupling_size_MHz": 7.29, "highest_NQR_line_MHz": 1.56}, "Co3": {"Vzz_1e21_V_per_m2": -0.36, "asymmetry": 0.37, "Vzz_axis": "at right angles to c (towards a neighbouring Co)", "isotope": "59Co", "quadrupole_coupling_size_MHz": 3.66, "highest_NQR_line_MHz": 0.773}, "Co4": {"Vzz_1e21_V_per_m2": 3.83, "asymmetry": 0.6, "Vzz_axis": "at right angles to c (towards a neighbouring Cr)", "isotope": "59Co", "quadrupole_coupling_size_MHz": 38.9, "highest_NQR_line_MHz": 8.02}, "Co5": {"Vzz_1e21_V_per_m2": 1.82, "asymmetry": 0.53, "Vzz_axis": "along its bonds to Co and Cr", "isotope": "59Co", "quadrupole_coupling_size_MHz": 18.4, "highest_NQR_line_MHz": 3.84}}}, "structure": {"cell": {"a": 5.002, "c": 7.055}, "sites": [["Cr", "1a", 0, 0, 0], ["Fe", "1c", 0.5, 0.5, 0], ["Co", "1b", 0, 0, 0.5], ["Co", "1d", 0.5, 0.5, 0.5], ["Co", "2e", 0, 0.5, 0.5], ["Co", "2f", 0, 0.5, 0], ["Co", "8r", 0.2502, 0.2502, 0.254]], "relaxed_in": "r²SCAN", "starting_structure": "a calculated one from the Alexandria database"}, "ground_state": {"method": "r²SCAN", "program": "dft", "energy_above_hull_meV_per_atom": 84, "magnetic_order": "ferrimagnetic"}, "notes_on_the_results": {"notes": ["At Co1, a coarser mesh of k-points changes the gradient by 6%.", "At Co3, a coarser mesh of k-points changes the gradient by 5%.", "By Löwdin's projections, Co2's d orbitals hold 7.76 electrons, and dxy + dx²−y² − (dxz + dyz)/2 − dz² is +0.01, with z along the axis of Vzz; Co4's d orbitals hold 7.78 electrons, and dxy + dx²−y² − (dxz + dyz)/2 − dz² is +0.06, with z along the axis of Vzz; Co5's d orbitals hold 7.77 electrons, and dxy + dx²−y² − (dxz + dyz)/2 − dz² is +0.03, with z along the axis of Vzz. These counts move charge from anions to cations, so they compare only between sites with like neighbours, and to about 0.03 electron. A positive imbalance makes Vzz more positive, but uneven p orbitals, which aren't counted, often outweigh it.", "At Cr and Fe, a coarser mesh of k-points may change the gradient by up to a quarter, or by 0.04 × 10²¹ V/m² where it is small."]}, "run_times": {"this_property": ["r²SCAN single point with electric field gradients, 2 runs (16 atoms, spin-polarised): 1.7 min (490 k-points) and 2.7 min (1,134 k-points) on 16 vCPUs (Intel Xeon).", "r²SCAN single point (16 atoms, 1,210 k-points, spin-polarised): 4.7 min on 16 vCPUs (Intel Xeon).", "Together these used 2.4 vCPU-hours."]}}